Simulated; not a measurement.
{"title": "On bare hexagonal La₂O₃(0001), TaCl₅ converts the oxide: one La atom leaves with Cl ligands, and the rest of the reagent stays", "sort": "conversion", "process": "A model of a step in thermal atomic layer etching. Materials and reagents are varied systematically, so this pair needn't be a known or workable etch.", "surface": "bare hexagonal La₂O₃(0001). The reacting atom is one of the top La atoms, chosen for its low coordination. It starts with 6 O as neighbours.", "notation": "Each energy is that of its equation's right side less the left, so it's negative where energy is released. What isn't in square brackets is a gas.", "series": [{"series": "On oxides, TaCl₅ converts the oxide: a metal atom leaves with Cl ligands, and the rest of the reagent stays", "what_changes": "the surface", "here": "bare hexagonal La₂O₃(0001)"}, {"series": "On bare hexagonal La₂O₃(0001), a reagent converts the oxide: one La atom leaves with Cl ligands, and the rest of the reagent stays", "what_changes": "the reagent", "here": "TaCl₅"}], "method": {"slab": "The slab was cut from the bulk crystal, with 2 layers of five planes, of which the lowest is held. Its back is bare and relaxed. For this record DFT relaxed all but the 45 held atoms of the slab's 90 (La₃₆O₅₄), in a periodic cell of 11.79 by 11.79 Å at 120° (1.20 nm²) that is 30 Å high.", "dft": "Plane-wave PAW DFT in our DFT code, with a cutoff of 570 eV (around which the plane waves fade out), a 2×2 mesh of k-points shifted from Γ by 0.5 and 0.5 of a step, Gaussian smearing of 0.02 eV and a dipole correction. Each gas is one molecule in a box, at the same cutoff. Structures were converged on r²SCAN+rVV10's own forces, to 0.03 eV/Å unless a doubt says otherwise, by our optimiser, in which a learned potential only chooses the next point. Each energy is then a single point with a search for lower electronic states, magnetic ones included. The values in HSE06-D3(BJ), rev-vdW-DF2, RPBE and ωB97M-V are such single points on r²SCAN+rVV10's structures, and not those methods' own minima or saddles. RPBE has no dispersion term, so can put a state that dispersion binds, as it does a large adsorbed molecule, far too high.", "search": "Each changed surface was searched with the potential PET-MAD-S 1.6, learned from r²SCAN without spin, with D3(BJ) added, in 432 relaxations from random starts, short hot dynamics, ligands placed anew and hops of anions. Only forms in which every ligand is whole and bonded to some metal atom or the new centre, and no other metal atom has moved by over 1.6 Å, were counted. Those counts include a deeper search, from new starts and with more moves of anions, for the surface with 1 Ta in place of its La atom, and 2 Cl adsorbed. Molecules' shapes and spins were searched with the learned potential OrbMol-v2. DFT relaxed the lowest one or few of each, and its own lowest is given. A lower form may exist."}, "known_errors": ["This sort of step hasn't been checked against measurements on surfaces.", "A search with twice the effort and another seed led DFT to a form of one of the changed surfaces over 0.1 eV lower in 11 of 46 repeated cases (by up to 1.33 eV). Those repeats were made without any deeper search. On halides, slabs with 1.5 to 2.1 times the atoms changed 12 cases' energies by 0.076 eV on average (2.1% of their mean size), and by at most 0.22. VASP, on the same structures and where it found the same total moments, changed 26 cases' energies by 0.035 eV on average (1.3% of their mean size), and by at most 0.18. A finer k-mesh changed 24 cases' energies by 0.007 eV on average (0.2% of their mean size), and by at most 0.08.", "With two or more ligands on the atom, one search alone can miss a far lower form. ", "Molecules and crystals passed our check of the changes between like cases, against measured or tabulated enthalpies, which include the vibrations that these energies lack. r²SCAN+rVV10's mean errors, with their shares of the enthalpies' mean size, were 0.17 eV (5%) for 19 sublimations of halides, 0.10 eV (9%) for 13 gaseous dimers and adducts, 0.31 eV (33%) for 9 gas reactions that each exchange two to four F for Cl (half of it from InF₃ alone) and 0.33 eV (35%) for 4 reactions that form gaseous acetylacetonates. In the first two groups its values mostly lie above the enthalpies. On r²SCAN+rVV10's structures the four shares were 4, 8, 50 and 52% in HSE06-D3(BJ); 11, 10, 39 and 46% in rev-vdW-DF2; 43, 42, 41 and 53% in RPBE; 4, 5, 35 and 24% in ωB97M-V.", "Energies are electronic ones, extrapolated to no smearing, with no zero-point, thermal or entropy terms and no spin–orbit coupling. They hold for this slab and coverage, and the slab's size wasn't varied for this case.", "These are differences between minima. No barrier was calculated, nor any decomposition of the ligands, and each gas is the one written molecule, though some would condense or form larger ones.", "A conversion counts from the free reagent and the bare surface, so it includes the binding of all that stays. The merely adsorbed reagent may lie far lower, so a negative value doesn't show that the oxide is etched."], "values": [{"quantity": "energy of the conversion", "definition": "[the starting surface] + TaCl₅ → [the surface with 1 Ta in place of its La atom, and 2 Cl adsorbed] + LaCl₃", "eV": {"r²SCAN+rVV10": -3.33, "HSE06-D3(BJ)": -3.49, "rev-vdW-DF2": -2.81, "RPBE": -2.81, "ωB97M-V": -3.51}, "agreement": "The 4 methods with dispersion agree on the sign, and span 0.70 eV, or 21% of r²SCAN+rVV10's value. RPBE, without dispersion, has the same sign as r²SCAN+rVV10."}], "states": {"about": "All of these are r²SCAN+rVV10's, unless a key names another method. An atom's number is its place in the cell, and a bonded neighbour is any atom within about 1.3 times the sum of the covalent radii. A slab's gap and edges are those of the whole thin slab at its k-points, surface states and underside included, so they aren't the material's own. Those points omit Γ, so they can overstate even the slab's gap, and serve only to compare states. Where a molecule has no bound empty level, its LUMO is a state of its box. The dipole is the whole cell's, and is positive where its positive end is on top. Numbers differ from state to state. Positions are those of the reacting atom, its ligands and their bonded neighbours, or of the atoms around a vacancy, with the vacuum along +z.", "each": [{"state": "the starting surface", "formula": "La₃₆O₅₄", "bonded_neighbours_Å": {"La78": "O87 2.35, O90 2.35, O86 2.35, O69 2.72, O70 2.72, O72 2.72"}, "bonds_that_tie_it_to_the_surface_Å": {"La78": [2.35, 2.35, 2.35, 2.72, 2.72, 2.72]}, "bader_charges_e": {"La78": 2.09}, "gap_eV": {"r²SCAN+rVV10": 4.45, "HSE06-D3(BJ)": 5.39}, "band_edges_from_the_vacuum_eV": {"r²SCAN+rVV10": {"highest_filled": -5.74, "lowest_empty": -1.29}, "HSE06-D3(BJ)": {"highest_filled": -6.37, "lowest_empty": -0.98}}, "dipole_e_Å": 0.01, "positions_Å": "O69 0.00 6.80 14.16; O70 1.96 10.20 14.16; O72 3.92 6.80 14.16; La78 1.96 7.94 15.67; O86 1.96 5.67 16.27; O87 0.00 9.07 16.27; O90 3.92 9.07 16.27"}, {"state": "TaCl₅", "formula": "TaCl₅", "bonded_neighbours_Å": {"Ta1": "Cl5 2.27, Cl4 2.27, Cl6 2.27, Cl2 2.32, Cl3 2.32"}, "bader_charges_e": {"Ta1": 2.56, "Cl6": -0.5}}, {"state": "the surface with 1 Ta in place of its La atom, and 2 Cl adsorbed", "formula": "La₃₅TaO₅₄Cl₂", "other_starts_relaxed_by_dft_lie_higher_by_eV": [0.08, 0.08, 0.2], "bonded_neighbours_Å": {"Ta90": "O85 1.84, O89 1.92, O86 1.97, O72 2.02, O69 2.13"}, "bonds_that_tie_it_to_the_surface_Å": {"Ta90": [1.84, 1.92, 1.97, 2.02, 2.13]}, "ligands'_bonds_to_metal_atoms_Å": ["Cl: Cl91–La73 2.98, Cl91–La74 2.93, Cl91–La77 3.05", "Cl: Cl92–La73 3.02, Cl92–La78 2.95, Cl92–La80 3.00"], "bader_charges_e": {"Ta90": 2.87, "Cl91": -0.75, "Cl92": -0.76, "sum over the ligands": -1.51}, "gap_eV": {"r²SCAN+rVV10": 4.22, "HSE06-D3(BJ)": 5.15}, "band_edges_from_the_vacuum_eV": {"r²SCAN+rVV10": {"highest_filled": -6.28, "lowest_empty": -2.06}, "HSE06-D3(BJ)": {"highest_filled": -6.89, "lowest_empty": -1.74}}, "dipole_e_Å": -0.39, "positions_Å": "O69 0.45 6.85 14.34; O72 3.33 7.04 14.28; La73 1.90 1.08 15.94; La74 0.13 4.59 15.76; La77 3.82 4.46 15.91; La78 3.81 11.23 15.70; La80 5.79 8.07 15.92; O85 1.97 6.19 16.60; O86 0.41 8.84 16.12; O89 3.36 8.85 16.21; Ta90 1.94 7.72 15.58; Cl91 1.75 3.35 17.86; Cl92 5.64 10.38 17.84"}, {"state": "LaCl₃", "formula": "LaCl₃", "bonded_neighbours_Å": {"La1": "Cl3 2.58, Cl4 2.58, Cl2 2.58"}, "bader_charges_e": {"La1": 2.07, "Cl2": -0.69, "Cl3": -0.69, "Cl4": -0.69}, "homo_lumo_gap_eV": {"r²SCAN+rVV10": 4.88, "HSE06-D3(BJ)": 5.58}, "positions_Å": "La1 8.31 8.38 8.52; Cl2 6.22 7.99 7.06; Cl3 9.83 6.35 8.91; Cl4 9.49 10.66 8.24"}]}, "run_times": ["r²SCAN+rVV10 relaxation in our DFT code, with the learned potential PET-MAD choosing the steps, 5 runs (90 to 92 atoms): 78 to 724 s each on 16 vCPUs (AMD EPYC, Intel Xeon).", "r²SCAN+rVV10 single point in our DFT code, with a search for lower electronic states, 5 runs (90 to 92 atoms): 175 to 734 s each on 16 vCPUs (AMD EPYC, Intel Xeon, Intel Xeon 6975P-C).", "search for low forms with the learned potential PET-MAD and D3(BJ), 4 runs (92 atoms): 1,357 to 3,362 s each on 16 vCPUs (AMD EPYC).", "search for low forms with the learned potential PET-MAD and D3(BJ) (90 atoms): 1,950 s on 32 vCPUs (AMD EPYC).", "rev-vdW-DF2 single point in our DFT code, with a search for lower electronic states, 2 runs (90 to 92 atoms): 117 to 274 s each on 16 vCPUs (AMD EPYC, AMD EPYC 9755).", "RPBE single point in our DFT code, with a search for lower electronic states, 2 runs (90 to 92 atoms): 113 to 253 s each on 16 vCPUs (AMD EPYC, AMD EPYC 9755).", "HSE06-D3(BJ) single point in our DFT code, with a search for lower electronic states (90 atoms): 36 s on one H200.", "ωB97M-V single point in our DFT code, with a search for lower electronic states (90 atoms): 90 s on one H200.", "search for a molecule's low forms with the learned potential OrbMol-v2, 2 runs (4 to 6 atoms): 12 s each on 8 vCPUs (AMD EPYC, Intel Xeon).", "r²SCAN+rVV10 relaxation of a molecule in our DFT code, with the learned potential OrbMol-v2 choosing the steps, 2 runs (4 to 6 atoms): 17 to 29 s each on 16 vCPUs (AMD EPYC).", "r²SCAN+rVV10 single point of a molecule in our DFT code, with a search for lower electronic states, 2 runs (4 to 6 atoms): 38 to 105 s each on 8 vCPUs (AMD EPYC).", "rev-vdW-DF2 single point of a molecule in our DFT code, with a search for lower electronic states, 2 runs (4 to 6 atoms): 26 to 66 s each on 8 vCPUs (AMD EPYC).", "RPBE single point of a molecule in our DFT code, with a search for lower electronic states, 2 runs (4 to 6 atoms): 13 to 36 s each on 8 vCPUs (AMD EPYC).", "HSE06-D3(BJ) single point of a molecule in our DFT code, with a search for lower electronic states (6 atoms): 8 s on one H200.", "ωB97M-V single point of a molecule in our DFT code, with a search for lower electronic states (6 atoms): 14 s on one H200.", "HSE06-D3(BJ) single point in our DFT code, with a search for lower electronic states (92 atoms): 29 s on one H100.", "ωB97M-V single point in our DFT code, with a search for lower electronic states (92 atoms): 207 s on one H100.", "HSE06-D3(BJ) single point of a molecule in our DFT code, with a search for lower electronic states (4 atoms): 31 s on 8 vCPUs (AMD EPYC).", "ωB97M-V single point of a molecule in our DFT code, with a search for lower electronic states (4 atoms): 78 s on 8 vCPUs (AMD EPYC)."]}